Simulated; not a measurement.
{"formula": "BaIr2Al3", "space_group": "Cmcm", "property": "orbital make-up of the electronic states", "method": {"name": "r²SCAN, with Löwdin's projections of the states", "program": "our DFT code", "known_error": "In our tests on 61 crystals, our DFT code and VASP agreed within 0.05 eV on a centre and 1 point on a share nine times in ten, but another choice of orbitals often changes a share by 10 to 60% of itself, and typically moves a centre by 0.1 eV, or by 0.3 for an early metal's d and 0.7 for a metal's p."}, "notes": ["Our DFT code projects the states on free atoms' orbitals, made orthogonal by Löwdin's method, and our own script averages over energy, so counts and shares are approximate.", "A shell's centre is the mean energy of the middle 80% of its filled states, over all its element's atoms, and its marks are the means around their 10% and 90% points. Its count includes its share of the bonds, so a formally empty shell has one too.", "Energies are from the Fermi level, and states are counted down to −12 eV, or −17 for Ba 5p and Al 3p. A shell may have gaps between its marks, so its centre is a mean and needn't be a level. Weight in a distant band can pull a mark far out, and the centre too.", "Densities of states are of both spins, and are converged to about 5%, except beside narrow peaks and in dips. Those at the Fermi level are averaged over about 0.1 eV, so beside a steep edge they take in its tail.", "The rest of the states lies in shells that aren't named, such as most elements' outer s, or in no orbital, as between the atoms. Most metals' empty p shells aren't projected on, so their neighbours' counts and shares take in part of that weight.", "The empty d shell of Ba is projected on for the shares, and not for the counts.", "The d shell of Ba is wide enough to take in part of the neighbours' states, so its weight at the Fermi level can be too high.", "These states are calculated without spin–orbit coupling, which would split Ba 5p and Ir 5d."], "values": {"filled_shells": {"Ba 5p": {"electrons_per_atom": 5.9, "centre_eV": -13.68, "lower_mark_eV": -14.2, "upper_mark_eV": -12.5}, "Ir 5d": {"electrons_per_atom": 8.3, "centre_eV": -2.91, "lower_mark_eV": -5.1, "upper_mark_eV": -1.1}, "Al 3p": {"electrons_per_atom": 2.3, "centre_eV": -3.34, "lower_mark_eV": -7.5, "upper_mark_eV": -0.6}}, "states_at_the_fermi_level_per_eV_per_atom": 0.45, "mean_states_per_eV_per_atom_in_ranges_from_the_fermi_level": {"−1.5 to 0 eV": 0.6, "−0.3 to 0 eV": 0.41, "0 to 0.3 eV": 0.41, "0 to 1.5 eV": 0.35}, "shares_at_the_fermi_level_percent": {"Al 3p": 34, "Ir 5d": 32, "Ba 5d": 20, "the rest": 13}, "states_at_the_fermi_level_per_eV_per_atom_of_its_element": {"Ba 5d": 0.54, "Ir 5d": 0.43, "Al 3p": 0.3}}, "structure": {"cell": {"a": 10.842, "b": 7.743, "c": 5.636}, "sites": [["Ba", "4c", 0, 0.1421, 0.25], ["Ir", "8e", 0.3109, 0, 0], ["Al", "4c", 0, 0.5709, 0.25], ["Al", "8g", 0.2072, 0.7753, 0.25]], "relaxed_in": "r²SCAN", "starting_structure": "a calculated one from the Alexandria database"}, "ground_state": {"method": "r²SCAN", "program": "our DFT code", "energy_above_hull_meV_per_atom": 2, "magnetic_order": "none"}, "notes_on_the_results": {"notes": ["Within 1.5 eV of the Fermi level the density of states, per eV and atom and averaged over about 0.1 eV, is highest (0.95) at −1.20 eV. It stays above half of that from −1.63 to −0.28 eV, which reaches beyond those 1.5 eV. Within 1.5 eV of the Fermi level it is lowest (0.26) at +1.10 eV."]}, "run_times": {"this_property": ["Our DFT code, r²SCAN single point with density of states, 2 runs (12 atoms, 252 k-points, 1,452-point k-mesh for the density of states): 29 to 31 s each on 16 vCPUs (AMD EPYC).", "Of these, the runs added for the analysis of the shells (methods run: r²SCAN) used 7.7 vCPU-minutes.", "Of these, the runs added for the analysis of the Fermi level (methods run: r²SCAN) used 8.3 vCPU-minutes.", "A calculation may also rest on runs that weren't added for it."]}}